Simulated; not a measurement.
{"formula": "AgSbO3", "space_group": "Fd-3m", "property": "relaxed structure and ground state", "method": {"name": "MS2", "program": "VASP 6.6.1", "in_general": "The crystal is relaxed with density functional theory in VASP, a plane-wave PAW code, using MS2, a meta-GGA functional, with spin. DFT starts from a learned potential's guess (PET-MAD or PET-OMat) where that lies near the starting structure, and from the starting structure too where the guess goes far. A few collinear magnetic orders are tried wherever a moment survives, and the relaxation keeps the starting symmetry unless such an order lowers it. All this is at 0 K, for perfectly ordered crystals, without zero-point energy, spin–orbit coupling, a Hubbard U or long-range dispersion forces. VASP gives the energies, forces and stresses, and our own optimiser moves the atoms and the cell, with the stress corrected for the finite cutoff. In our tests, runs on one structure settled in states up to 0.17 eV per atom apart, and volumes were up to 8% too small."}, "structure": {"origin_choice": 2, "cell": {"a": 10.297}, "sites": [["Ag", "16c", 0, 0, 0], ["Sb", "16d", 0.5, 0.5, 0.5], ["O", "48f", 0.4245, 0.125, 0.125]], "relaxed_in": "MS2", "starting_structure": "a measured one from the Crystallography Open Database", "before_relaxation": {"space_group": "Fd-3m", "origin_choice": 2, "cell": {"a": 10.244}, "sites": [["Ag", "16c", 0, 0, 0], ["Sb", "16d", 0.5, 0.5, 0.5], ["O", "48f", 0.426, 0.125, 0.125]]}}, "values": {"volume_Å3_per_atom": 13.65, "density_g_per_cm3": 6.76, "formation_energy_eV_per_atom": -1.026, "band_gap_eV": 0.52, "least_direct_gap_eV": 0.52, "magnetic_order": "none"}, "measured": ["Measured at 298 K: a = 10.244 Å (Laurita et al., Inorganic Chemistry, 2013; COD 4336321). The relaxed volume is 1.6% larger. In the measured cell, the relaxed fractional coordinates put every atom within 0.02 Å of its measured place."], "notes_on_the_results": {"notes": ["Relaxed AgSbO₃: space group Fd-3m, 20 atoms in the primitive cell, 13.65 Å³ per atom, 6.76 g/cm³", "Neighbours: Ag has 6 O at 2.56 Å. Sb has 6 O at 1.98 Å [SbO₆ octahedron, angles 85 to 95°]. O has 2 Sb at 1.98 Å (134° apart) and 2 Ag at 2.56 Å. The shortest Ag–Ag distance is 3.64 Å, Ag–Sb 3.64 Å and Sb–Sb 3.64 Å.", "Formation energy: −1.026 eV per atom, from fcc Ag (space group Fm-3m), rhombohedral Sb (space group R-3m) and O₂ molecules.", "Magnetism: no moments. No lower state came from starting with parallel or opposed spins.", "Band gap (MS2): 0.52 eV, direct, at Γ."]}, "run_times": {"this_calculation": ["VASP, MS2 single point, 4 runs (20 atoms): from 2.6 min (3×3×3 k-mesh, light settings) to 6.5 min (4×4×4 k-mesh) on 4 vCPUs (AMD EPYC), summing to 20 min.", "The learned potential PET-OMat, finite-difference Hessian to precondition DFT's relaxation (20 atoms): 8 s on 4 vCPUs (AMD EPYC).", "VASP, MS2 relaxation (20 atoms, 4×4×4 k-mesh, 3 steps): 6.1 min on 16 vCPUs (AMD EPYC).", "VASP, MS2 single point with band energies (20 atoms, 4×4×4 k-mesh, bands at 44 k-points): 7.1 min on 16 vCPUs (AMD EPYC).", "Together these used 4.9 vCPU-hours."]}}